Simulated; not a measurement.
{"formula": "SrNi2V2O8", "space_group": "I4_1cd", "property": "surface energy and band edges", "of": {"face": "(1 0 1)", "terminations": ["O (out of NiO2), with NiO2 (out of NiO3) at 0.60 Å and SrVO2 at 1.36 Å beneath it as cut", "O (out of NiO3), with NiO (out of NiO2) at 0.57 Å and O at 0.80 Å beneath it as cut"]}, "method": {"name": "r²SCAN+U (U = 2.4 eV on Ni and 1 eV on V) on a slab", "program": "dft"}, "notes": ["The cut isn't flat, but goes round some atoms.", "The slab's two sides differ, so its energy and stress are their means, and any pair of numbers is in the order of the terminations.", "With a U, the d or f electrons at a face may have several states, and no other was sought.", "The slab is bare and stoichiometric. A learned potential (PET-OMat) chose its cut.", "The remaining notes are on the crystal's structure and ground state.", "In our tests on oxides of divalent Mn or Ni, the gap in r²SCAN with a U was mostly too narrow, by up to 1.8 eV.", "r²SCAN+U can choose the wrong magnetic order, or give one to a crystal that really has none."], "caution": "Some of these results are doubtful; see the notes after them.", "values": {"mean_surface_energy_J_per_m2": null, "ionisation_energy_eV": null, "electron_affinity_eV": null}, "structure": {"cell": {"a": 12.179, "c": 8.335}, "sites": [["Sr", "8a", 0, 0, 0], ["Ni", "16b", 0.1666, 0.17, 0.2809], ["V", "16b", 0.0797, 0.2592, 0.9097], ["O", "16b", 0.0037, 0.3521, 0.5035], ["O", "16b", 0.0015, 0.171, 0.3088], ["O", "16b", 0.1605, 0.3314, 0.7741], ["O", "16b", 0.1573, 0.1795, 0.0401]], "relaxed_in": "r²SCAN+U (U = 2.4 eV on Ni and 1 eV on V)", "starting_structure": "a measured one from the Crystallography Open Database", "slab": {"atoms": 156, "thickness_A": 20.6, "surface_cell": {"a": 9.57, "b": 9.57, "gamma": 79.1}}}, "ground_state": {"method": "r²SCAN+U", "program": "dft", "energy_above_hull_meV_per_atom": 0, "magnetic_order": "antiferromagnetic"}, "notes_on_the_results": {"notes": ["As cut, the slab has an electric field inside, from a polar cut or from charge that passes between its sides, and it wasn't relaxed. Another termination of this face needn't have one. Such a field tilts a slab's levels, and makes its energy depend on its thickness. So its figures are unreliable, and none is given as a value.", "The cut breaks 11.1 Ni–O (2.01 to 2.11 Å) and 7.8 Sr–O (2.62 to 2.93 Å) bonds per nm², besides 3.3 Sr–O (3.31 Å) contacts, for the two new faces together."], "on_the_method": {"known_error": "None applies, since it gives no value."}}, "run_times": {"this_property": ["The learned potential PET-OMat, first guess at the structure, which DFT may not use (52 atoms): 14 s on 4 vCPUs (AMD EPYC).", "The learned potential PET-OMat, screening and relaxations of candidate slabs, 8 runs: from 8 s (at most 96 atoms) to 13 min (at most 200 atoms, 8 faces) on 16 vCPUs, summing to 25 min.", "r²SCAN+U single point, 17 runs (spin-polarised): from 37 s (104 atoms, 2 k-points, cell with vacuum) to 22 min (260 atoms, 6 k-points, cell with vacuum) on 16 vCPUs, summing to 2.1 h.", "r²SCAN+U single point, 6 runs (spin-polarised, cell with vacuum): from 13 min (260 atoms, 6 k-points) to 50 min (156 atoms, 35 k-points) on 32 vCPUs, summing to 3.2 h.", "r²SCAN+U relaxation in a fixed cell, 5 runs (4 k-points, spin-polarised, cell with vacuum): from 1.9 min (104 atoms, 5 steps) to 17 min (156 atoms, 6 steps) on 16 vCPUs, summing to 34 min.", "r²SCAN+U relaxation in a fixed cell (260 atoms, 4 k-points, spin-polarised, cell with vacuum, 7 steps): 16 min on 32 vCPUs (Intel Xeon).", "r²SCAN+U single point with band energies, 3 runs (spin-polarised): from 43 s (52 atoms, 3×3×3 k-mesh, bands at 1 k-point) to 19 min (156 atoms, 9 k-points, bands at 17 k-points, cell with vacuum) on 16 vCPUs, summing to 28 min.", "r²SCAN+U single point with band energies (260 atoms, 6 k-points, bands at 14 k-points, spin-polarised, cell with vacuum): 17 min on 32 vCPUs (AMD EPYC).", "HSE06 single point with band energies (52 atoms, 2×2×2 k-mesh, bands at 1 k-point, spin-polarised): 86 s on 32 vCPUs (AMD EPYC).", "HSE06 single point, 2 runs (104 atoms, spin-polarised, cell with vacuum): 5.8 min (2 k-points) and 16 min (4 k-points) on 16 vCPUs.", "Together these used 183 vCPU-hours.", "These runs were for 6 cuts of its faces together."]}}